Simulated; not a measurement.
{"series": "Core levels of the products of the adsorption of Al(NMe2)3 on the metals, nitrides and oxides that meet in selective deposition", "what_changes": "the surface", "about": "These values are gathered from the members' own records, and the series may have further members that aren't given here. A pair of members is compared in the methods that have both. The methods disagree on it if two put it in opposite orders, each by more than any stated margin, and it's otherwise too close to tell if one is within that margin. Signs are counted likewise. A percentage is null where the mean size is within the margin. Agreement between methods doesn't show that they're right.", "quantities": [{"quantity": "Al 2p3/2 binding energy from the clean face's vacuum level, in eV", "methods_and_checks": ["Plane-wave PAW DFT in VASP 6.6.1, as the difference of total energies with and without a core hole, corrected on a surface for the hole's periodic images. Each functional takes the same structure, which r²SCAN+rVV10 in our DFT code relaxed, mostly from a learned potential's proposal. Each element's binding energies are tied to one measured line, so the functionals' agreement on their size shows little, and it's their changes between members that test them. The runs have a frozen core, and on our test molecules r²SCAN's 2p shifts of Al, Si, P and S were on average 6 to 7% larger than all-electron PySCF's, by up to 0.6 eV, and some metals' were off by as large a share or more. A small shift whose initial- and final-state parts nearly cancel can be off by a larger one. A member with unlike atoms of an element gives the sort that its note names. Unless the quantity names an element, that atom can be of another element from one member to the next, as the one that binds comes first. Outside metals each face has its own zero, its vacuum level, so a change of binding energy between faces includes that of their potentials, and spectra wouldn't show it as it stands. Members can differ in their site and coverage, and their own records have the known errors."], "members": [{"member": "Si(100)-(2×1), with one H on each dimer atom", "note": "2p3/2 of Al in C6H19AlN3, bonded to 3 N, and to Si of the surface; its sort is unchecked against measurements", "r²SCAN": 77.51, "HSE06": 77.46, "PBEsol": 77.41}, {"member": "amorphous SiO₂ with 4.1 OH per nm²", "note": "2p3/2 of Al in C6H20AlN3, bonded to 3 N, and to O of the surface; its sort is unchecked against measurements", "r²SCAN": 79.9, "HSE06": 79.89, "PBEsol": 79.7}, {"member": "α-cristobalite SiO₂(101) with 4.9 single silanols per nm²", "note": "2p3/2 of Al in C6H19AlN3, bonded to 3 N, and to O of the surface; its sort is unchecked against measurements", "r²SCAN": 79.05, "HSE06": 79.02, "PBEsol": 78.88}], "agreement": {"margin": 0.1, "all methods": {"on_each_member's_sign": {"agree": 3, "disagree": 0}, "on_each_pair's_order": {"agree": 3, "disagree": 0}}, "HSE06 against r²SCAN": {"on_each_member's_sign": {"agree": 3, "disagree": 0}, "on_each_pair's_order": {"agree": 3, "disagree": 0}, "mean_difference": -0.03, "mean_absolute_difference_as_percent_of_the_mean_size": 0.0, "mean_absolute_difference_in_changes_between_members_as_percent_of_their_mean_size": 1.7}, "PBEsol against r²SCAN": {"on_each_member's_sign": {"agree": 3, "disagree": 0}, "on_each_pair's_order": {"agree": 3, "disagree": 0}, "mean_difference": -0.157, "mean_absolute_difference_as_percent_of_the_mean_size": 0.2, "mean_absolute_difference_in_changes_between_members_as_percent_of_their_mean_size": 4.2}}}, {"quantity": "shift from free Al(NMe2)3's Al bonded to 3 N, in eV", "methods_and_checks": ["Plane-wave PAW DFT in VASP 6.6.1, as the difference of total energies with and without a core hole, corrected on a surface for the hole's periodic images. Each functional takes the same structure, which r²SCAN+rVV10 in our DFT code relaxed, mostly from a learned potential's proposal. Each element's binding energies are tied to one measured line, so the functionals' agreement on their size shows little, and it's their changes between members that test them. The runs have a frozen core, and on our test molecules r²SCAN's 2p shifts of Al, Si, P and S were on average 6 to 7% larger than all-electron PySCF's, by up to 0.6 eV, and some metals' were off by as large a share or more. A small shift whose initial- and final-state parts nearly cancel can be off by a larger one. A member with unlike atoms of an element gives the sort that its note names. Unless the quantity names an element, that atom can be of another element from one member to the next, as the one that binds comes first. Outside metals each face has its own zero, its vacuum level, so a change of binding energy between faces includes that of their potentials, and spectra wouldn't show it as it stands. Members can differ in their site and coverage, and their own records have the known errors."], "members": [{"member": "Si(100)-(2×1), with one H on each dimer atom", "note": "2p3/2 of Al in C6H19AlN3, bonded to 3 N, and to Si of the surface; counted from free Al(NMe2)3's Al bonded to 3 N; its sort is unchecked against measurements", "r²SCAN": -1.16, "HSE06": -1.22, "PBEsol": -1.15}, {"member": "amorphous SiO₂ with 4.1 OH per nm²", "note": "2p3/2 of Al in C6H20AlN3, bonded to 3 N, and to O of the surface; counted from free Al(NMe2)3's Al bonded to 3 N; its sort is unchecked against measurements", "r²SCAN": 1.23, "HSE06": 1.21, "PBEsol": 1.14}, {"member": "α-cristobalite SiO₂(101) with 4.9 single silanols per nm²", "note": "2p3/2 of Al in C6H19AlN3, bonded to 3 N, and to O of the surface; counted from free Al(NMe2)3's Al bonded to 3 N; its sort is unchecked against measurements", "r²SCAN": 0.38, "HSE06": 0.33, "PBEsol": 0.32}], "agreement": {"margin": 0.1, "all methods": {"on_each_member's_sign": {"agree": 3, "disagree": 0}, "on_each_pair's_order": {"agree": 3, "disagree": 0}}, "HSE06 against r²SCAN": {"on_each_member's_sign": {"agree": 3, "disagree": 0}, "on_each_pair's_order": {"agree": 3, "disagree": 0}, "mean_difference": -0.0433, "mean_absolute_difference_as_percent_of_the_mean_size": 4.7, "mean_absolute_difference_in_changes_between_members_as_percent_of_their_mean_size": 1.7}, "PBEsol against r²SCAN": {"on_each_member's_sign": {"agree": 3, "disagree": 0}, "on_each_pair's_order": {"agree": 3, "disagree": 0}, "mean_difference": -0.0467, "mean_absolute_difference_as_percent_of_the_mean_size": 5.8, "mean_absolute_difference_in_changes_between_members_as_percent_of_their_mean_size": 4.2}}}, {"quantity": "N 1s binding energy from the clean face's vacuum level, in eV", "methods_and_checks": ["Plane-wave PAW DFT in VASP 6.6.1, as the difference of total energies with and without a core hole, corrected on a surface for the hole's periodic images. Each functional takes the same structure, which r²SCAN+rVV10 in our DFT code relaxed, mostly from a learned potential's proposal. Each element's binding energies are tied to one measured line, so the functionals' agreement on their size shows little, and it's their changes between members that test them. The runs have a frozen core, and on our test molecules r²SCAN's 2p shifts of Al, Si, P and S were on average 6 to 7% larger than all-electron PySCF's, by up to 0.6 eV, and some metals' were off by as large a share or more. A small shift whose initial- and final-state parts nearly cancel can be off by a larger one. A member with unlike atoms of an element gives the sort that its note names. Unless the quantity names an element, that atom can be of another element from one member to the next, as the one that binds comes first. Outside metals each face has its own zero, its vacuum level, so a change of binding energy between faces includes that of their potentials, and spectra wouldn't show it as it stands. Members can differ in their site and coverage, and their own records have the known errors."], "members": [{"member": "Si(100)-(2×1), with one H on each dimer atom", "note": "1s of N in C6H19AlN3, bonded to H, 2 C and Al; its sort is unchecked against measurements", "r²SCAN": 405.54, "HSE06": 405.58, "PBEsol": 405.54}, {"member": "amorphous SiO₂ with 4.1 OH per nm²", "note": "1s of N in C6H20AlN3, bonded to H, 2 C and Al; the mean of 1 at 406.05 and 1 at 406.71 in r²SCAN; its sort is unchecked against measurements", "r²SCAN": 406.38, "HSE06": 406.49, "PBEsol": 406.4}, {"member": "α-cristobalite SiO₂(101) with 4.9 single silanols per nm²", "note": "1s of N in C6H19AlN3, bonded to 2 C and Al; the mean of 1 at 403.26 and 1 at 403.88 in r²SCAN; its sort is unchecked against measurements", "r²SCAN": 403.57, "HSE06": 403.6, "PBEsol": 403.71}], "agreement": {"margin": 0.1, "all methods": {"on_each_member's_sign": {"agree": 3, "disagree": 0}, "on_each_pair's_order": {"agree": 3, "disagree": 0}}, "HSE06 against r²SCAN": {"on_each_member's_sign": {"agree": 3, "disagree": 0}, "on_each_pair's_order": {"agree": 3, "disagree": 0}, "mean_difference": 0.06, "mean_absolute_difference_as_percent_of_the_mean_size": 0.0, "mean_absolute_difference_in_changes_between_members_as_percent_of_their_mean_size": 2.8}, "PBEsol against r²SCAN": {"on_each_member's_sign": {"agree": 3, "disagree": 0}, "on_each_pair's_order": {"agree": 3, "disagree": 0}, "mean_difference": 0.0533, "mean_absolute_difference_as_percent_of_the_mean_size": 0.0, "mean_absolute_difference_in_changes_between_members_as_percent_of_their_mean_size": 5.0}}}, {"quantity": "shift from free Al(NMe2)3's N bonded to 2 C and Al, in eV", "methods_and_checks": ["Plane-wave PAW DFT in VASP 6.6.1, as the difference of total energies with and without a core hole, corrected on a surface for the hole's periodic images. Each functional takes the same structure, which r²SCAN+rVV10 in our DFT code relaxed, mostly from a learned potential's proposal. Each element's binding energies are tied to one measured line, so the functionals' agreement on their size shows little, and it's their changes between members that test them. The runs have a frozen core, and on our test molecules r²SCAN's 2p shifts of Al, Si, P and S were on average 6 to 7% larger than all-electron PySCF's, by up to 0.6 eV, and some metals' were off by as large a share or more. A small shift whose initial- and final-state parts nearly cancel can be off by a larger one. A member with unlike atoms of an element gives the sort that its note names. Unless the quantity names an element, that atom can be of another element from one member to the next, as the one that binds comes first. Outside metals each face has its own zero, its vacuum level, so a change of binding energy between faces includes that of their potentials, and spectra wouldn't show it as it stands. Members can differ in their site and coverage, and their own records have the known errors."], "members": [{"member": "Si(100)-(2×1), with one H on each dimer atom", "note": "1s of N in C6H19AlN3, bonded to H, 2 C and Al; counted from free Al(NMe2)3's N bonded to 2 C and Al; its sort is unchecked against measurements", "r²SCAN": 2.11, "HSE06": 2.13, "PBEsol": 1.95}, {"member": "amorphous SiO₂ with 4.1 OH per nm²", "note": "1s of N in C6H20AlN3, bonded to H, 2 C and Al; the mean of 1 at 2.62 and 1 at 3.28 in r²SCAN; counted from free Al(NMe2)3's N bonded to 2 C and Al; its sort is unchecked against measurements", "r²SCAN": 2.95, "HSE06": 3.04, "PBEsol": 2.81}, {"member": "α-cristobalite SiO₂(101) with 4.9 single silanols per nm²", "note": "1s of N in C6H19AlN3, bonded to 2 C and Al; the mean of 1 at -0.17 and 1 at 0.44 in r²SCAN; counted from free Al(NMe2)3's N bonded to 2 C and Al; its sort is unchecked against measurements", "r²SCAN": 0.13, "HSE06": 0.15, "PBEsol": 0.12}], "agreement": {"margin": 0.1, "all methods": {"on_each_member's_sign": {"agree": 3, "disagree": 0}, "on_each_pair's_order": {"agree": 3, "disagree": 0}}, "HSE06 against r²SCAN": {"on_each_member's_sign": {"agree": 3, "disagree": 0}, "on_each_pair's_order": {"agree": 3, "disagree": 0}, "mean_difference": 0.0433, "mean_absolute_difference_as_percent_of_the_mean_size": 2.5, "mean_absolute_difference_in_changes_between_members_as_percent_of_their_mean_size": 2.5}, "PBEsol against r²SCAN": {"on_each_member's_sign": {"agree": 3, "disagree": 0}, "on_each_pair's_order": {"agree": 3, "disagree": 0}, "mean_difference": -0.103, "mean_absolute_difference_as_percent_of_the_mean_size": 6.0, "mean_absolute_difference_in_changes_between_members_as_percent_of_their_mean_size": 5.3}}}, {"quantity": "C 1s binding energy from the clean face's vacuum level, in eV", "methods_and_checks": ["Plane-wave PAW DFT in VASP 6.6.1, as the difference of total energies with and without a core hole, corrected on a surface for the hole's periodic images. Each functional takes the same structure, which r²SCAN+rVV10 in our DFT code relaxed, mostly from a learned potential's proposal. Each element's binding energies are tied to one measured line, so the functionals' agreement on their size shows little, and it's their changes between members that test them. The runs have a frozen core, and on our test molecules r²SCAN's 2p shifts of Al, Si, P and S were on average 6 to 7% larger than all-electron PySCF's, by up to 0.6 eV, and some metals' were off by as large a share or more. A small shift whose initial- and final-state parts nearly cancel can be off by a larger one. A member with unlike atoms of an element gives the sort that its note names. Unless the quantity names an element, that atom can be of another element from one member to the next, as the one that binds comes first. Outside metals each face has its own zero, its vacuum level, so a change of binding energy between faces includes that of their potentials, and spectra wouldn't show it as it stands. Members can differ in their site and coverage, and their own records have the known errors."], "members": [{"member": "Si(100)-(2×1), with one H on each dimer atom", "note": "1s of C in C6H19AlN3, bonded to 3 H and N; the mean of 4 at 290.19 and 2 at 290.95 in r²SCAN; its sort is unchecked against measurements", "r²SCAN": 290.44, "HSE06": 290.44, "PBEsol": 290.38}, {"member": "amorphous SiO₂ with 4.1 OH per nm²", "note": "1s of C in C6H20AlN3, bonded to 3 H and N; the mean of 2 at 291.08 and 4 at 291.87 in r²SCAN; its sort is unchecked against measurements", "r²SCAN": 291.61, "HSE06": 291.64, "PBEsol": 291.51}, {"member": "α-cristobalite SiO₂(101) with 4.9 single silanols per nm²", "note": "1s of C in C6H19AlN3, bonded to 3 H and N; the mean of 4 at 291.18 and 2 at 291.84 in r²SCAN; its sort is unchecked against measurements", "r²SCAN": 291.4, "HSE06": 291.43, "PBEsol": 291.34}], "agreement": {"margin": 0.1, "all methods": {"on_each_member's_sign": {"agree": 3, "disagree": 0}, "on_each_pair's_order": {"agree": 3, "disagree": 0}}, "HSE06 against r²SCAN": {"on_each_member's_sign": {"agree": 3, "disagree": 0}, "on_each_pair's_order": {"agree": 3, "disagree": 0}, "mean_difference": 0.02, "mean_absolute_difference_as_percent_of_the_mean_size": 0.0, "mean_absolute_difference_in_changes_between_members_as_percent_of_their_mean_size": 2.6}, "PBEsol against r²SCAN": {"on_each_member's_sign": {"agree": 3, "disagree": 0}, "on_each_pair's_order": {"agree": 3, "disagree": 0}, "mean_difference": -0.0733, "mean_absolute_difference_as_percent_of_the_mean_size": 0.0, "mean_absolute_difference_in_changes_between_members_as_percent_of_their_mean_size": 3.4}}}, {"quantity": "shift from free Al(NMe2)3's C bonded to 3 H and N, in eV", "methods_and_checks": ["Plane-wave PAW DFT in VASP 6.6.1, as the difference of total energies with and without a core hole, corrected on a surface for the hole's periodic images. Each functional takes the same structure, which r²SCAN+rVV10 in our DFT code relaxed, mostly from a learned potential's proposal. Each element's binding energies are tied to one measured line, so the functionals' agreement on their size shows little, and it's their changes between members that test them. The runs have a frozen core, and on our test molecules r²SCAN's 2p shifts of Al, Si, P and S were on average 6 to 7% larger than all-electron PySCF's, by up to 0.6 eV, and some metals' were off by as large a share or more. A small shift whose initial- and final-state parts nearly cancel can be off by a larger one. A member with unlike atoms of an element gives the sort that its note names. Unless the quantity names an element, that atom can be of another element from one member to the next, as the one that binds comes first. Outside metals each face has its own zero, its vacuum level, so a change of binding energy between faces includes that of their potentials, and spectra wouldn't show it as it stands. Members can differ in their site and coverage, and their own records have the known errors."], "members": [{"member": "Si(100)-(2×1), with one H on each dimer atom", "note": "1s of C in C6H19AlN3, bonded to 3 H and N; the mean of 4 at -0.86 and 2 at -0.09 in r²SCAN; counted from free Al(NMe2)3's C bonded to 3 H and N; its sort is unchecked against measurements", "r²SCAN": -0.6, "HSE06": -0.62, "PBEsol": -0.66}, {"member": "amorphous SiO₂ with 4.1 OH per nm²", "note": "1s of C in C6H20AlN3, bonded to 3 H and N; the mean of 2 at 0.04 and 4 at 0.82 in r²SCAN; counted from free Al(NMe2)3's C bonded to 3 H and N; its sort is unchecked against measurements", "r²SCAN": 0.56, "HSE06": 0.58, "PBEsol": 0.48}, {"member": "α-cristobalite SiO₂(101) with 4.9 single silanols per nm²", "note": "1s of C in C6H19AlN3, bonded to 3 H and N; the mean of 4 at 0.14 and 2 at 0.80 in r²SCAN; counted from free Al(NMe2)3's C bonded to 3 H and N; its sort is unchecked against measurements", "r²SCAN": 0.36, "HSE06": 0.37, "PBEsol": 0.31}], "agreement": {"margin": 0.1, "all methods": {"on_each_member's_sign": {"agree": 3, "disagree": 0}, "on_each_pair's_order": {"agree": 3, "disagree": 0}}, "HSE06 against r²SCAN": {"on_each_member's_sign": {"agree": 3, "disagree": 0}, "on_each_pair's_order": {"agree": 3, "disagree": 0}, "mean_difference": 0.00333, "mean_absolute_difference_as_percent_of_the_mean_size": 3.3, "mean_absolute_difference_in_changes_between_members_as_percent_of_their_mean_size": 3.4}, "PBEsol against r²SCAN": {"on_each_member's_sign": {"agree": 3, "disagree": 0}, "on_each_pair's_order": {"agree": 3, "disagree": 0}, "mean_difference": -0.0633, "mean_absolute_difference_as_percent_of_the_mean_size": 12.5, "mean_absolute_difference_in_changes_between_members_as_percent_of_their_mean_size": 2.6}}}, {"quantity": "shift from the substrate's own line, of a surface atom that the species has changed, in eV", "methods_and_checks": ["Plane-wave PAW DFT in VASP 6.6.1, as the difference of total energies with and without a core hole, corrected on a surface for the hole's periodic images. Each functional takes the same structure, which r²SCAN+rVV10 in our DFT code relaxed, mostly from a learned potential's proposal. Each element's binding energies are tied to one measured line, so the functionals' agreement on their size shows little, and it's their changes between members that test them. The runs have a frozen core, and on our test molecules r²SCAN's 2p shifts of Al, Si, P and S were on average 6 to 7% larger than all-electron PySCF's, by up to 0.6 eV, and some metals' were off by as large a share or more. A small shift whose initial- and final-state parts nearly cancel can be off by a larger one. A member with unlike atoms of an element gives the sort that its note names. Unless the quantity names an element, that atom can be of another element from one member to the next, as the one that binds comes first. Outside metals each face has its own zero, its vacuum level, so a change of binding energy between faces includes that of their potentials, and spectra wouldn't show it as it stands. Members can differ in their site and coverage, and their own records have the known errors."], "members": [{"member": "Si(100)-(2×1), with one H on each dimer atom", "note": "2p3/2 of surface Si bonded to 3 Si, and to Al of the species; its sort is unchecked against measurements", "r²SCAN": -0.34, "HSE06": -0.31, "PBEsol": -0.3}, {"member": "amorphous SiO₂ with 4.1 OH per nm²", "note": "1s of surface O bonded to Si, and to Al of the species; its sort is unchecked against measurements", "r²SCAN": -0.91, "HSE06": -0.92, "PBEsol": -0.86}, {"member": "α-cristobalite SiO₂(101) with 4.9 single silanols per nm²", "note": "1s of surface O bonded to Si, and to Al of the species; its sort is unchecked against measurements", "r²SCAN": -1.22, "HSE06": -1.26, "PBEsol": -1.17}], "agreement": {"margin": 0.1, "all methods": {"on_each_member's_sign": {"agree": 3, "disagree": 0}, "on_each_pair's_order": {"agree": 3, "disagree": 0}}, "HSE06 against r²SCAN": {"on_each_member's_sign": {"agree": 3, "disagree": 0}, "on_each_pair's_order": {"agree": 3, "disagree": 0}, "mean_difference": -0.00667, "mean_absolute_difference_as_percent_of_the_mean_size": 3.2, "mean_absolute_difference_in_changes_between_members_as_percent_of_their_mean_size": 8.0}, "PBEsol against r²SCAN": {"on_each_member's_sign": {"agree": 3, "disagree": 0}, "on_each_pair's_order": {"agree": 3, "disagree": 0}, "mean_difference": 0.0467, "mean_absolute_difference_as_percent_of_the_mean_size": 5.7, "mean_absolute_difference_in_changes_between_members_as_percent_of_their_mean_size": 1.1}}}]}